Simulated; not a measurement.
{"series": "On NiCl₂(10-14) with one added NiCl₂ unit, one Ni atom takes one OCH₃ after another", "what_changes": "their number", "about": "These values are gathered from the members' own records, and the series may have further members that aren't given here. A pair of members is compared in the methods that have both. The methods disagree on it if two put it in opposite orders, each by more than any stated margin, and it's otherwise too close to tell if one is within that margin. Signs are counted likewise. A percentage is null where the mean size is within the margin. Agreement between methods doesn't show that they're right.", "quantities": [{"quantity": "the energy to take up the last ligand from its acid, in eV", "methods_and_checks": ["A model of a step in thermal atomic layer etching. Materials and reagents are varied systematically, so this pair needn't be a known or workable etch. Each value is the energy of its equation's right side less the left, so a large positive one is a very unfavourable step. What isn't in square brackets is a gas. Each gas is the one written molecule, though some would condense or form dimers, as those of Al and Ga do strongly. Plane-wave PAW DFT, with no zero-point terms. Learned potentials proposed the structures, r²SCAN+rVV10 converged them, and any other method is a single point on those. RPBE has no dispersion term, so can put a state that dispersion binds, as it does a large adsorbed molecule, far too high. This sort missed our check against the temperatures at which chlorosilanes and TiCl₄ begin to etch fluoride powders, which tests only an order. Over 17 cases, the energy of an atom's whole removal from one flat face in r²SCAN+rVV10 put 28 of 38 like pairs (74%) in the measured order, where the mark was 75% and chance gives 50%. Those cases rest on seven slabs, and no other ligand or sort of surface was tested. With two or more ligands on the atom, one search alone can miss a far lower form. "], "members": [{"member": "1", "note": "[surface] + CH₃OH → [Ni with 1 OCH₃] + HCl. It starts from a rebuilt surface, 0.07 eV below the prepared one in r²SCAN+rVV10, in which the Ni atom has moved 2.9 Å and has 4 Cl as neighbours. RPBE and rev-vdW-DF2 are less sure here.", "r²SCAN+rVV10": 0.27, "HSE06-D3(BJ)": 0.36, "rev-vdW-DF2": 0.19}, {"member": "2", "note": "[Ni with 1 OCH₃] + CH₃OH → [Ni with 2 OCH₃] + HCl. It starts from a rebuilt surface, 0.07 eV below the prepared one in r²SCAN+rVV10, in which the Ni atom has moved 2.9 Å and has 4 Cl as neighbours. With 2 OCH₃, a form with a ligand on a neighbouring atom may lie lower. RPBE and rev-vdW-DF2 are less sure here.", "r²SCAN+rVV10": 0.3, "rev-vdW-DF2": 0.27, "RPBE": 0.46}]}, {"quantity": "the energy for the atom to leave with its ligands, in eV", "methods_and_checks": ["A model of a step in thermal atomic layer etching. Materials and reagents are varied systematically, so this pair needn't be a known or workable etch. Each value is the energy of its equation's right side less the left, so a large positive one is a very unfavourable step. What isn't in square brackets is a gas. Each gas is the one written molecule, though some would condense or form dimers, as those of Al and Ga do strongly. Plane-wave PAW DFT, with no zero-point terms. Learned potentials proposed the structures, r²SCAN+rVV10 converged them, and any other method is a single point on those. RPBE has no dispersion term, so can put a state that dispersion binds, as it does a large adsorbed molecule, far too high. This sort missed our check against the temperatures at which chlorosilanes and TiCl₄ begin to etch fluoride powders, which tests only an order. Over 17 cases, the energy of an atom's whole removal from one flat face in r²SCAN+rVV10 put 28 of 38 like pairs (74%) in the measured order, where the mark was 75% and chance gives 50%. Those cases rest on seven slabs, and no other ligand or sort of surface was tested. With two or more ligands on the atom, one search alone can miss a far lower form. "], "members": [{"member": "1", "note": "[Ni with 1 OCH₃] → [vacancy] + NiCl(OCH₃). It starts from a rebuilt surface, 0.07 eV below the prepared one in r²SCAN+rVV10, in which the Ni atom has moved 2.9 Å and has 4 Cl as neighbours. RPBE and rev-vdW-DF2 are less sure here.", "r²SCAN+rVV10": 1.89, "HSE06-D3(BJ)": 1.78, "rev-vdW-DF2": 1.26, "RPBE": 0.2}, {"member": "2", "note": "[Ni with 2 OCH₃] → [vacancy] + Ni(OCH₃)₂. It starts from a rebuilt surface, 0.07 eV below the prepared one in r²SCAN+rVV10, in which the Ni atom has moved 2.9 Å and has 4 Cl as neighbours. With 2 OCH₃, a form with a ligand on a neighbouring atom may lie lower. rev-vdW-DF2 is less sure here.", "r²SCAN+rVV10": 2.38, "HSE06-D3(BJ)": 2.19, "rev-vdW-DF2": 1.66, "RPBE": 0.49, "ωB97M-V": 2.5}], "agreement": {"margin": 0.03, "all methods but RPBE": {"on_each_member's_sign": {"agree": 2, "disagree": 0}, "on_each_pair's_order": {"agree": 1, "disagree": 0}}, "all methods": {"on_each_member's_sign": {"agree": 2, "disagree": 0}, "on_each_pair's_order": {"agree": 1, "disagree": 0}}, "HSE06-D3(BJ) against r²SCAN+rVV10": {"on_each_member's_sign": {"agree": 2, "disagree": 0}, "on_each_pair's_order": {"agree": 1, "disagree": 0}, "mean_difference": -0.15, "mean_absolute_difference_as_percent_of_the_mean_size": 7.0, "mean_absolute_difference_in_changes_between_members_as_percent_of_their_mean_size": 16.3}, "rev-vdW-DF2 against r²SCAN+rVV10": {"on_each_member's_sign": {"agree": 2, "disagree": 0}, "on_each_pair's_order": {"agree": 1, "disagree": 0}, "mean_difference": -0.675, "mean_absolute_difference_as_percent_of_the_mean_size": 31.6, "mean_absolute_difference_in_changes_between_members_as_percent_of_their_mean_size": 18.4}, "RPBE against r²SCAN+rVV10": {"on_each_member's_sign": {"agree": 2, "disagree": 0}, "on_each_pair's_order": {"agree": 1, "disagree": 0}, "mean_difference": -1.79, "mean_absolute_difference_as_percent_of_the_mean_size": 83.8, "mean_absolute_difference_in_changes_between_members_as_percent_of_their_mean_size": 40.8}}}, {"quantity": "the energy of the whole removal from this site, in eV", "methods_and_checks": ["A model of a step in thermal atomic layer etching. Materials and reagents are varied systematically, so this pair needn't be a known or workable etch. Each value is the energy of its equation's right side less the left, so a large positive one is a very unfavourable step. What isn't in square brackets is a gas. Each gas is the one written molecule, though some would condense or form dimers, as those of Al and Ga do strongly. Plane-wave PAW DFT, with no zero-point terms. Learned potentials proposed the structures, r²SCAN+rVV10 converged them, and any other method is a single point on those. RPBE has no dispersion term, so can put a state that dispersion binds, as it does a large adsorbed molecule, far too high. This sort missed our check against the temperatures at which chlorosilanes and TiCl₄ begin to etch fluoride powders, which tests only an order. Over 17 cases, the energy of an atom's whole removal from one flat face in r²SCAN+rVV10 put 28 of 38 like pairs (74%) in the measured order, where the mark was 75% and chance gives 50%. Those cases rest on seven slabs, and no other ligand or sort of surface was tested. With two or more ligands on the atom, one search alone can miss a far lower form. "], "members": [{"member": "1", "note": "[surface] + CH₃OH → [vacancy] + NiCl(OCH₃) + HCl. It starts from a rebuilt surface, 0.07 eV below the prepared one in r²SCAN+rVV10, in which the Ni atom has moved 2.9 Å and has 4 Cl as neighbours. RPBE and rev-vdW-DF2 are less sure here.", "r²SCAN+rVV10": 2.16, "HSE06-D3(BJ)": 2.15, "rev-vdW-DF2": 1.46, "ωB97M-V": 2.22}, {"member": "2", "note": "[surface] + 2 CH₃OH → [vacancy] + Ni(OCH₃)₂ + 2 HCl. It starts from a rebuilt surface, 0.07 eV below the prepared one in r²SCAN+rVV10, in which the Ni atom has moved 2.9 Å and has 4 Cl as neighbours. RPBE and rev-vdW-DF2 are less sure here.", "r²SCAN+rVV10": 2.95, "HSE06-D3(BJ)": 3.0, "rev-vdW-DF2": 2.12, "RPBE": 1.4, "ωB97M-V": 3.08}]}, {"quantity": "the energy of the whole removal from the bulk crystal, in eV", "methods_and_checks": ["A model of a step in thermal atomic layer etching. Materials and reagents are varied systematically, so this pair needn't be a known or workable etch. Each value is the energy of its equation's right side less the left, so a large positive one is a very unfavourable step. What isn't in square brackets is a gas. Each gas is the one written molecule, though some would condense or form dimers, as those of Al and Ga do strongly. Plane-wave PAW DFT, with no zero-point terms. Learned potentials proposed the structures, r²SCAN+rVV10 converged them, and any other method is a single point on those. RPBE has no dispersion term, so can put a state that dispersion binds, as it does a large adsorbed molecule, far too high. This sort missed our check against the temperatures at which chlorosilanes and TiCl₄ begin to etch fluoride powders, which tests only an order. Over 17 cases, the energy of an atom's whole removal from one flat face in r²SCAN+rVV10 put 28 of 38 like pairs (74%) in the measured order, where the mark was 75% and chance gives 50%. Those cases rest on seven slabs, and no other ligand or sort of surface was tested. With two or more ligands on the atom, one search alone can miss a far lower form. "], "members": [{"member": "1", "note": "[Ni's share of the crystal] + CH₃OH → NiCl(OCH₃) + HCl.", "r²SCAN+rVV10": 3.23, "HSE06-D3(BJ)": 3.26, "rev-vdW-DF2": 2.46, "RPBE": 1.4, "ωB97M-V": 3.35}, {"member": "2", "note": "[Ni's share of the crystal] + 2 CH₃OH → Ni(OCH₃)₂ + 2 HCl.", "r²SCAN+rVV10": 4.02, "HSE06-D3(BJ)": 4.12, "rev-vdW-DF2": 3.12, "RPBE": 2.16, "ωB97M-V": 4.2}], "agreement": {"margin": 0.03, "all methods but RPBE": {"on_each_member's_sign": {"agree": 2, "disagree": 0}, "on_each_pair's_order": {"agree": 1, "disagree": 0}}, "all methods": {"on_each_member's_sign": {"agree": 2, "disagree": 0}, "on_each_pair's_order": {"agree": 1, "disagree": 0}}, "HSE06-D3(BJ) against r²SCAN+rVV10": {"on_each_member's_sign": {"agree": 2, "disagree": 0}, "on_each_pair's_order": {"agree": 1, "disagree": 0}, "mean_difference": 0.065, "mean_absolute_difference_as_percent_of_the_mean_size": 1.8, "mean_absolute_difference_in_changes_between_members_as_percent_of_their_mean_size": 8.9}, "rev-vdW-DF2 against r²SCAN+rVV10": {"on_each_member's_sign": {"agree": 2, "disagree": 0}, "on_each_pair's_order": {"agree": 1, "disagree": 0}, "mean_difference": -0.835, "mean_absolute_difference_as_percent_of_the_mean_size": 23.0, "mean_absolute_difference_in_changes_between_members_as_percent_of_their_mean_size": 16.5}, "ωB97M-V against r²SCAN+rVV10": {"on_each_member's_sign": {"agree": 2, "disagree": 0}, "on_each_pair's_order": {"agree": 1, "disagree": 0}, "mean_difference": 0.15, "mean_absolute_difference_as_percent_of_the_mean_size": 4.1, "mean_absolute_difference_in_changes_between_members_as_percent_of_their_mean_size": 7.6}, "RPBE against r²SCAN+rVV10": {"on_each_member's_sign": {"agree": 2, "disagree": 0}, "on_each_pair's_order": {"agree": 1, "disagree": 0}, "mean_difference": -1.84, "mean_absolute_difference_as_percent_of_the_mean_size": 50.9, "mean_absolute_difference_in_changes_between_members_as_percent_of_their_mean_size": 3.8}}}]}